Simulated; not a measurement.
{"formula": "Ba3Fe3NbSi2O14", "space_group": "P321", "property": "electric field gradients and quadrupole couplings", "method": {"name": "r²SCAN+U (U = 2.5 eV on Fe)", "program": "dft", "known_error": "In our tests on 74 crystals, none a known magnet or with a U, 83 quadrupole couplings lay typically 10% from the measured ones, but small ones can be far off, and in four salts with nearly degenerate d orbitals Fe's Mössbauer splittings were mostly 1.6 to 3 times too large."}, "notes": ["The gradients are for atoms at rest. Vzz is the tensor's principal value of largest size. A coupling is the size of eQVzz/h, for the isotope's tabulated quadrupole moment Q (Stone, IAEA, INDC(NDS)-0833, 2021). A site's number counts its element's sites in the structure's order.", "The remaining notes are on the crystal's structure and ground state.", "In our tests on oxides, the gap in r²SCAN with a U missed measured ones by 0.5 eV on average, and was about as often too wide as too narrow.", "r²SCAN+U can choose the wrong magnetic order, or give one to a crystal that really has none."], "caution": "Some of these results are doubtful; see the notes after them.", "values": {"sites": {"Ba": {"Vzz_1e21_V_per_m2": 6.29, "asymmetry": 0.92, "isotope": "137Ba", "quadrupole_coupling_size_MHz": 35.9, "highest_NQR_line_MHz": 20.4}, "Fe": {"Vzz_1e21_V_per_m2": -6.79, "asymmetry": 0.07}, "Nb": {"Vzz_1e21_V_per_m2": -3.36, "asymmetry": 0.04, "Vzz_axis": "along c", "isotope": "93Nb", "quadrupole_coupling_size_MHz": 26.0, "highest_NQR_line_MHz": 4.33}, "Si": {"Vzz_1e21_V_per_m2": -2.5, "asymmetry": 0.01}, "O1": {"Vzz_1e21_V_per_m2": 3.89, "asymmetry": 0.0, "isotope": "17O", "quadrupole_coupling_size_MHz": 2.41, "highest_NQR_line_MHz": 0.722}, "O2": {"Vzz_1e21_V_per_m2": 2.94, "asymmetry": 0.34, "isotope": "17O", "quadrupole_coupling_size_MHz": 1.82, "highest_NQR_line_MHz": 0.535}, "O3": {"Vzz_1e21_V_per_m2": 5.39, "asymmetry": 0.27, "isotope": "17O", "quadrupole_coupling_size_MHz": 3.33, "highest_NQR_line_MHz": 0.986}}}, "structure": {"cell": {"a": 8.577, "c": 5.249}, "sites": [["Ba", "3e", 0.4317, 0, 0], ["Fe", "3f", 0.7478, 0, 0.5], ["Nb", "1a", 0, 0, 0], ["Si", "2d", "1/3", "2/3", 0.5234], ["O", "2d", "1/3", "2/3", 0.2191], ["O", "6g", 0.1006, 0.2158, 0.224], ["O", "6g", 0.1769, 0.7016, 0.6476]], "relaxed_in": "r²SCAN+U (U = 2.5 eV on Fe)", "starting_structure": "a calculated one from the Materials Project"}, "ground_state": {"method": "r²SCAN+U", "program": "dft", "energy_above_hull_meV_per_atom": 3, "magnetic_order": "ferrimagnetic", "kind_of_order_is_decided_in_this_method": false}, "notes_on_the_results": {"notes": ["By Löwdin's projections, Nb's d orbitals hold 3.03 electrons, and dxy + dx²−y² − (dxz + dyz)/2 − dz² is −0.05, with z along the axis of Vzz. These counts move charge from anions to cations, so they compare only between sites with like neighbours, and to about 0.03 electron. A positive imbalance makes Vzz more positive, but uneven p orbitals, which aren't counted, often outweigh it.", "The gradients are those of the magnetic state, whose order, uneven filling of the orbitals or slight distortion can give a site a gradient or an asymmetry that the structure's symmetry forbids. Where it makes a site's atoms differ, the largest is given. Vzz runs from +2.85 to +2.94 at O2. An NQR line leaves out the hyperfine field of that order, which would split it.", "Where the asymmetry is near 1, Vzz's sign and axis say little.", "The remaining notes are on the crystal's structure and ground state.", "The magnetic order is undecided, since most of the net moment is that of Fe spins, alone or in chains or layers, on which the other spins' couplings largely cancel, and no order was obtained that differs only in that these alternate.", "A non-collinear magnetic order, of which none was calculated, is likely to be lower."]}, "run_times": {"this_property": ["r²SCAN+U single point with electric field gradients (23 atoms, 144 k-points, spin-polarised): 71 s on 16 vCPUs (AMD EPYC).", "r²SCAN+U single point (23 atoms, 144 k-points, spin-polarised): 75 s on 16 vCPUs (AMD EPYC).", "Together these used 39 vCPU-minutes."]}}